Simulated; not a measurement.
{"formula": "LaPd2Ga2", "space_group": "P4/nmm", "property": "vacancy", "of": {"defect": "La vacancy", "charge": 0, "ends_as": "another defect, in which one Pd atom has left its own site and ends 1.2 Å from the empty one"}, "method": {"name": "r²SCAN supercell, relaxed in a fixed cell", "program": "dft", "known_error": "In 25 pure metals the vacancy's energy was 0.3 eV from the measured one on average and up to 1.1 eV off; no alloy or metallic compound was checked, and of magnetic compounds only two oxides, whose O vacancies were 0.3 and 0.9 eV too high."}, "notes": ["It is in a supercell of 50 atoms that repeats every 9.9 Å.", "In the compound the chemical potential of La is at most its element's, and wherever it is lower, the vacancy costs less by as much."], "caution": "The crystal's structure or ground state is in some doubt; see the notes after the results.", "structure": {"origin_choice": 2, "cell": {"a": 4.426, "c": 10.01}, "sites": [["La", "2c", 0.25, 0.25, 0.2508], ["Pd", "2a", 0.75, 0.25, 0], ["Pd", "2c", 0.25, 0.25, 0.6284], ["Ga", "2b", 0.75, 0.25, 0.5], ["Ga", "2c", 0.25, 0.25, 0.8779]], "relaxed_in": "r²SCAN", "starting_structure": "a calculated one from the Materials Project"}, "values": {"formation_energy_with_its_atom_put_in_its_element_eV": 3.95, "the_same_with_no_atom_moved_eV": 4.11, "element_as": "double hcp La (space group P6_3/mmc)", "change_of_net_moment_muB": 0.0}, "ground_state": {"method": "r²SCAN", "program": "dft", "energy_above_hull_meV_per_atom": 0, "magnetic_order": "none"}, "notes_on_the_results": {"notes": ["Relaxing moves the nearest atoms: 9 Ga by between 0.49 Å inwards and 0.05 Å outwards; 9 Pd by between 2.16 Å inwards and 0.47 Å outwards. The distances that shorten by 0.4 Å or more, to under 3.6 Å, are 2 Pd–Pd from 4.33 to 2.95 Å, 1 Ga–Pd from 5.01 to 3.31 Å, 1 Pd–Pd from 4.43 to 3.57 Å and 2 Ga–Ga from 3.97 to 3.31 Å.", "A learned potential (PET-OMat) gave DFT its first guess, and found no other low minimum by pushing the atoms around this vacancy. The potential also relaxed nearby atoms of other elements into the empty site. Only its lowest result was a further starting structure for DFT, with one Pd moved in from 3.3 Å away. That led to the lowest form, in which that Pd ends 1.2 Å from the site. A form with the site still empty could persist behind a barrier, which wasn't calculated. Such a search can miss a still lower form. Also relaxed: the same site from its first guess, 0.08 eV higher (its largest move is Ga's 0.10 Å).", "The remaining notes are on the crystal's structure and ground state.", "Learned potentials relaxed some other structures of this formula and put them higher, and DFT didn't calculate them, so one may still be lower."]}, "run_times": {"this_property": ["The learned potential PET-OMat, relaxations of a supercell with a vacancy (49 atoms, 1 defect position): 48 s on 16 vCPUs (AMD EPYC).", "r²SCAN relaxation in a fixed cell (49 atoms, 3×3×3 k-mesh, 5 steps): 47 s on 16 vCPUs (AMD EPYC).", "r²SCAN single point, 4 runs (49 atoms): from 24 s (3×3×3 k-mesh) to 1.8 min (144 k-points) on 16 vCPUs (AMD EPYC), summing to 4.1 min.", "r²SCAN single point, 2 runs (10 atoms): 10 s (135 k-points) and 27 s (720 k-points) on 4 vCPUs (AMD EPYC).", "r²SCAN relaxation in a fixed cell, 2 runs (3×3×3 k-mesh): 2.7 min (49 atoms, 7 steps) and 7.3 min (50 atoms, 5 steps) on 16 vCPUs (Intel Xeon).", "r²SCAN single point, 3 runs (49 atoms): from 7.0 min (3×3×3 k-mesh, spin-polarised) to 12 min (144 k-points) on 16 vCPUs (Intel Xeon), summing to 27 min.", "Together these used 11 vCPU-hours.", "Its runs, timed or not, include those on the perfect crystal, but not any shared ones behind its element's energy.", "Besides those, the learned potential PET-OMat, relaxations with an atom of another element moved into the empty site: 8 min on 16 vCPUs (AMD EPYC), for 64 vacancies at once."]}}